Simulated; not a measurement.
{"formula": "YCuS2", "space_group": "Pnma", "property": "point defect", "of": {"defect": "Cu on Y's site"}, "method": {"name": "r²SCAN supercell at one k-point, searched from several starting structures in PBEsol, corrected for its size, and set against HSE06's band edges", "program": "VASP 6.6.1, with our DFT code for the band edges and the permittivity, and pydefect 0.10.1 for the correction", "known_error": "This sort of defect wasn't checked systematically, but donors' levels deeper than 0.1 eV were 0.4 eV from measured ones on average, and anion vacancies' 0.6 eV; formation energies were 0.5 eV off for Schottky and Frenkel pairs, nearly all in halides, and a like calculation of neutral oxygen vacancies was 0.8 eV off."}, "notes": ["Charges from 0 to −4 were calculated, in a supercell of 64 atoms whose images lie 10.1 Å apart. There, at one mean-value k-point, away from Γ, VASP relaxed 14 defect structures with PBEsol, and then, with r²SCAN, the best at each charge that the defect held. A relaxation stops, often at its first step in the second functional, once it is predicted to gain under 4 meV more in the first or 8 meV in the second, and that gain is counted. One that runs out of steps may have up to 50 meV left. The size correction (after Kumagai and Oba) uses a static permittivity of 13.3 to 16.0 by axis.", "Where Cu has a partly filled d or f shell, its levels are less sure, since r²SCAN misplaces such a shell.", "The remaining notes are on the crystal's structure and ground state.", "r²SCAN puts Cu's and Ag's filled d levels too high, so such a compound's gap is typically 0.6 to 1.1 eV too narrow, and can close."], "caution": "Some of these results are doubtful; see the notes after them.", "structure": {"cell": {"a": 13.454, "b": 3.946, "c": 6.245}, "sites": [["Y", "4c", 0.1345, 0.25, 0.0023], ["Cu", "4c", 0.4565, 0.25, 0.1218], ["S", "4c", 0.2979, 0.25, 0.2562], ["S", "4c", 0.4612, 0.25, 0.7461]], "relaxed_in": "r²SCAN", "starting_structure": "a measured one from the Crystallography Open Database"}, "values": {"host_band_gap_eV": 2.67, "stable_charges": null, "transition_levels": [{"charges": "0/-1", "above_valence_band_eV": null, "below_conduction_band_eV": null}, {"charges": "-1/-2", "above_valence_band_eV": null, "below_conduction_band_eV": null}], "formation_energy_with_fermi_level_at_valence_band_top_eV": {"0": null, "-1": null, "-2": 2.96}, "formation_energy_with_fermi_level_in_mid_gap_eV": 0.29, "growth_for_these_energies": {"favours_the_defect": "most", "chemical_potentials_from_elements_at_0_K_eV": {"Cu": -0.2, "Y": -5.47}, "in_equilibrium_with": ["solid CuS from the Materials Project"]}, "opposite_growth": {"chemical_potentials_from_elements_at_0_K_eV": {"Cu": 0.0, "Y": -4.84}, "in_equilibrium_with": ["elemental Cu", "solid Y₂S₃ (structure by analogy)"], "adds_to_formation_energy_eV": 0.43}, "unpaired_electrons": {"-1": 1, "-2": 0}}, "ground_state": {"method": "r²SCAN", "program": "our DFT code", "energy_above_hull_meV_per_atom": 0, "magnetic_order": "none"}, "notes_on_the_results": {"notes": ["Aligned by the mean electrostatic potential, HSE06's valence-band top lies 0.65 eV below r²SCAN's, and its conduction-band bottom 0.10 eV above r²SCAN's, whose gap is 1.92 eV with the supercell's settings. Unless it is said below, a deep level stays put while those edges move, so its depth changes by that edge's shift.", "The level (0/−1) isn't given: a further hole may well be held like the one before it, but this method can't show how deeply. It isn't known whether the defect can turn positive.", "At a charge of −2, it has 3 S at 2.24 Å, where Y had 6 S at 2.66 to 2.81 Å (of which 3 S are now 3.96 Å away), and lies 1.5 Å off the site. At a charge of −1, with one unpaired electron and 40% of the atoms' spin on three Cu, it has 3 S at 2.23 Å, where Y had 6 S at 2.66 to 2.81 Å (of which 3 S are now 3.89 to 3.91 Å away), and lies 1.4 Å off the site.", "The following capture's numbers are only for information, and aren't settled, since the energy of one of its two charges isn't. At a charge of −1 the defect can capture an electron from the conduction-band bottom, which frees 1.53 eV. The atoms then move, by 1.2 amu^½ Å in mass-weighted distance, and give 0.18 eV to phonons, so the emission peaks at 1.35 eV. Of that relaxation, 0.12 eV is the correction for the cell's size, mostly for the ions' polarisation beyond it. The motion and its forces are only those within the cell. They relax too little within the cell for the phonons' energy to be told from noise, but by a classical estimate the band is 0.23 eV wide at half its height at 300 K. As it came, that energy is 33 meV, for a Huang–Rhys factor of 5.5, which is only for information. The two states' parabolas cross 2.5 eV up, which is the classical barrier to capture without light. Any error in HSE06's gap passes into these energies. With so little relaxation the barrier can't be told from noise either. In our tests in GaN, this method's emission peaks were 0.15 to 0.9 eV too low.", "This method gives each carrier all of its band edge's move from r²SCAN to HSE06, or none of it, though a carrier may really take a part. Carriers that several atoms near the defect share are given none, which may leave the calculated state too low at a charge of −1. Carriers in a wide orbital are given all of it, which raises the calculated state by 0.2 eV at a charge of −4, and may be too much. So the energy at a charge of −1 turns on that, and isn't settled. That leaves the list of stable charges and the levels (0/−1) and (−1/−2) unsettled.", "These further numbers aren't settled. By r²SCAN's own states, at 0, −1, −2 and −4, (0/−1) lies 0.55 eV inside the valence band. A carrier in a wide orbital is counted from its band edge there, and moves with it from r²SCAN to HSE06. The energy of so spread a hole depends on the cell. At its one k-point, the perfect crystal's highest filled level lies 0.14 eV below the valence-band top.", "These numbers aren't settled, and are only for information. The charges that came out stable are 0, −1 and −2. With the Fermi level at the valence-band top, the formation energy came out at 1.76 eV or less at a charge of 0 and 1.82 eV at −1. A bound isn't a run's energy, but that of the next charge with a weakly bound carrier added. Counted from the valence-band top, the runs put the level (−1/−2) at 1.14 eV.", "With the Fermi level at the valence-band top, the formation energy is 10.24 eV at a charge of −4. By these runs that charge is never stable, and in a larger cell the defect may not keep it.", "With the Fermi level less than 1.19 eV below the conduction-band bottom its energy is below zero, so it would form until it had pushed the Fermi level back.", "Only the nearest neighbours are listed, so longer bonds may be left out. HSE06 often makes so wide a gap too narrow, by a few tenths of an eV or, in the widest, by over 2 eV, so levels may lie further from one edge or both than is given, and one just inside the true gap may be missed. The edges' error also passes into the formation energies of charged states, and of those with a shallow or localised carrier.", "Another form of this crystal is 1 meV per atom lower, so this one may be unstable to a distortion that this supercell can't hold."]}, "run_times": {"this_property": ["Our DFT code, r²SCAN single point (16 atoms, 30 k-points): 10 s on 4 vCPUs (AMD EPYC).", "Our DFT code, HSE06 single point with band energies (16 atoms, 30 k-points, bands at 4 k-points): 1.8 min on 16 vCPUs (AMD EPYC).", "Our DFT code, r²SCAN single point with band energies (16 atoms, 64 k-points, bands at 4 k-points): 16 s on 4 vCPUs (AMD EPYC).", "Our DFT code, r²SCAN DFPT Γ-point phonons, permittivity and Born charges with their ground state (16 atoms, 48 k-points, further k-points of its own for the field's response): 88 s on 16 vCPUs (AMD EPYC).", "pydefect, finite-size charge corrections, 22 runs: 2 to 6 s each on 4 vCPUs, summing to 68 s.", "Its runs, timed or not, include those on the perfect crystal, and any on an element, but not those behind its hull of competing phases."]}}